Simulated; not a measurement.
{"formula": "La4P3Te", "space_group": "P6_3/mmc", "property": "relaxed structure and formation energy", "method": {"name": "r²SCAN+rVV10", "program": "dft"}, "notes": ["A learned potential took the relaxation's first steps, and DFT finished it. No distortion of lower symmetry was looked for, except any that an order of spins or orbitals brings, so the crystal may be unstable against one.", "The values with spin–orbit coupling rest on a further run, with no atom moved. All the others leave it out.", "The hull is built from a list of measured and predicted phases of these elements, in the same method. Most of those were relaxed by a learned potential and then loosely by DFT, which in a few left the potential's cell as it was.", "The states at the Fermi level are averaged over about 0.1 eV.", "A label such as La1 counts that element's sites, in the structure's order.", "The formation energy is relative to double hcp La, black P (measured enthalpies usually start from red P or else from white P, which lies higher) and trigonal Te.", "Our list of phases has no other structure of this formula, so none was compared."], "structure": {"cell": {"a": 4.319, "c": 28.902}, "sites": [["La", "4e", 0, 0, 0.174], ["La", "4f", "1/3", "2/3", 0.0579], ["P", "2a", 0, 0, 0], ["P", "4f", "1/3", "2/3", 0.6207], ["Te", "2c", "1/3", "2/3", 0.25]], "relaxed_in": "r²SCAN+rVV10", "before_relaxation": {"source": "a calculated one from the Alexandria database", "space_group": "P6_3/mmc", "cell": {"a": 4.321, "c": 28.955}, "sites": [["La", "4e", 0, 0, 0.1736], ["La", "4f", "1/3", "2/3", 0.0577], ["P", "2a", 0, 0, 0], ["P", "4f", "1/3", "2/3", 0.6205], ["Te", "2c", "1/3", "2/3", 0.25]]}}, "values": {"formation_energy_eV_per_atom": -1.873, "energy_above_hull_meV_per_atom": 7, "cohesive_energy_eV_per_atom": 5.63, "band_gap_eV": 0.0, "states_at_fermi_level_per_eV_per_atom": 0.24, "unenhanced_sommerfeld_coefficient_mJ_per_K2_per_mol_of_atoms": 0.57, "density_g_per_cm3": 5.52, "volume_Å3_per_atom": 29.18, "magnetic_order": "none", "formation_energy_with_spin_orbit_eV_per_atom": -1.873, "band_gap_with_spin_orbit_eV": 0.0, "states_at_fermi_level_with_spin_orbit_per_eV_per_atom": 0.24, "dimensions_of_bonding": 3, "is_polar": false, "nearest_neighbours_Å": {"La–P": 2.93, "La–Te": 3.32}, "neighbours": {"La1": "3 P at 2.93 Å and 3 Te at 3.32 Å [LaP₃Te₃ octahedron, angles 81 to 95°]", "La2": "6 P (3 at 3.00 and 3 at 3.09 Å) [LaP₆ octahedron]", "P1": "6 La at 3.00 Å", "P2": "6 La (3 at 2.93 and 3 at 3.09 Å)", "Te": "6 La at 3.32 Å"}, "lowest_mixture_of_other_formulas": [{"formula": "La3P2Te", "space_group": "P-3m1", "share_of_atoms": 0.75, "formation_energy_eV_per_atom": -1.9, "structure_is_from": "OQMD"}, {"formula": "LaP", "space_group": "Fm-3m", "share_of_atoms": 0.25, "formation_energy_eV_per_atom": -1.819, "structure_is_from": "the Materials Project"}], "energy_above_that_mixture_meV_per_atom": 7}, "notes_on_the_results": {"notes": ["Through its 3 P and 3 Te, La1 shares a face with 1 La, edges with 9 La, and corners with 9 La (La–P/Te–La 136 to 176°). Through its 6 P, La2 shares edges with 12 La, and corners with 6 La (La–P–La 176 to 180°).", "The relaxed crystal is itself among the listed phases, one from Alexandria.", "No lower state came from starting with parallel spins.", "Its electrons could fill whole bands, but these overlap the next by at least 1.73 eV."], "on_the_method": {"known_error": "On compounds with a large volume per atom in our tests, it missed measured formation enthalpies by 0.06 eV per atom and volumes by 1.7% on average. Its competing phases and elements may have used any of our builds. Put on one zero, their energies agreed within 0.13 meV per atom in nine of ten, but about one magnetic run in fifty ended in another state."}}, "run_times": {"relaxation_and_ground_state": ["The learned potential PET-MAD, first guess at the structure, which DFT may not use (16 atoms): 13 s on 4 vCPUs (AMD EPYC).", "r²SCAN+rVV10 single point, 2 runs (16 atoms): 19 s (27 k-points, spin-polarised) and 24 s (128 k-points, light settings) on 4 vCPUs (AMD EPYC).", "r²SCAN+rVV10 single point, 3 runs (16 atoms): from 12 s (128 k-points, spin-polarised, light settings) to 13 s (288 k-points) on 16 vCPUs (AMD EPYC), summing to 37 s.", "r²SCAN+rVV10 relaxation (16 atoms, 162 k-points, 6 steps): 20 s on 16 vCPUs (AMD EPYC).", "r²SCAN+rVV10 single point with band energies (16 atoms, 162 k-points, bands at 74 k-points): 21 s on 16 vCPUs (AMD EPYC).", "r²SCAN+rVV10 single point with density of states (16 atoms, 49 k-points, 392-point k-mesh for the density of states): 12 s on 16 vCPUs (AMD EPYC).", "r²SCAN+rVV10+SOC single point with density of states (16 atoms, 49 k-points, 392-point k-mesh for the density of states): 37 s on 16 vCPUs (AMD EPYC).", "Together these used 38 vCPU-minutes."]}}